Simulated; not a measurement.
{"formula": "Sr3Si2As4", "space_group": "C2/c", "property": "quasiparticle band gap", "method": {"name": "G₀W₀ from r²SCAN, without phonons or spin–orbit coupling, but for the values that name the coupling", "program": "dft", "known_error": "In our tests on 44 semiconductors without heavy atoms, none an oxide, G₀W₀ from r²SCAN missed the measured band gap by 0.15 eV on average, and was more often too wide."}, "notes": ["For the gap with spin–orbit coupling, each band edge is moved as the coupling moves it in r²SCAN.", "The DFT code gives the quasiparticle levels, and our own scripts extrapolate them in plane waves and k-points and interpolate them onto a denser mesh of k-points."], "caution": "Some of these results are doubtful; see the notes after them.", "values": {"band_gap_eV": 1.85, "gap_type": "direct", "valence_top_at": "Γ", "conduction_bottom_at": "Γ", "least_direct_gap_eV": 1.85, "numerical_error_eV": 0.06, "quasiparticle_weight_at_valence_top": 0.77, "quasiparticle_weight_at_conduction_bottom": 0.79, "gap_between_the_same_states_in_r²SCAN_eV": 1.2, "gap_between_the_same_states_with_bare_exchange_eV": 6.3, "band_gap_with_spin_orbit_eV": 1.82, "least_direct_gap_with_spin_orbit_eV": 1.82}, "structure": {"cell": {"a": 9.197, "b": 16.824, "c": 7.373, "beta": 122.49}, "sites": [["Sr", "4e", 0, 0.0582, 0.25], ["Sr", "4e", 0, 0.5655, 0.25], ["Sr", "4e", 0, 0.8136, 0.25], ["Si", "8f", 0.1514, 0.3209, 0.3441], ["As", "8f", 0.245, 0.4334, 0.2523], ["As", "8f", 0.2467, 0.1968, 0.2816]], "relaxed_in": "r²SCAN+rVV10", "starting_structure": "a measured one from the Crystallography Open Database"}, "ground_state": {"method": "r²SCAN+rVV10", "program": "dft", "energy_above_hull_meV_per_atom": 0, "band_gap_eV": 1.17, "magnetic_order": "none"}, "notes_on_the_results": {"notes": ["Those differ slightly, which adds to the error of any difference between the runs, and can by itself fail a check.", "G₀W₀ starts from r²SCAN without rVV10, whose gap on this structure is 1.20 eV.", "On 16 k-points, with the screening and the empty bands cut off at 100 eV, G₀W₀'s gap is an unconverged 1.66 eV. Extrapolating the mesh, from 8 and 16 points, changes that by +0.01 eV. Extrapolating the basis, by runs with harder PAW files and cutoffs of up to 260 eV on a coarser mesh, and by a remainder that is fitted to higher cutoffs in small cells, changes it by +0.18 eV. The numerical error is about ±0.06 eV, mostly from the basis."]}, "run_times": {"this_property": ["G₀W₀@r²SCAN quasiparticle energies with their ground state, 2 runs (18 atoms, 1,191 bands, 100 eV screening cutoff): 24 s (2×2×2 k-mesh) and 72 s (16 k-points) on 16 vCPUs (Intel Xeon).", "G₀W₀@r²SCAN quasiparticle energies with their ground state (18 atoms, 4 k-points, 1,191 bands, 100 eV screening cutoff): 50 s on 4 vCPUs (Intel Xeon).", "G₀W₀@r²SCAN quasiparticle energies with their ground state, 2 runs (18 atoms, 4 k-points): 3.5 min (1,274 bands, 105 eV screening cutoff) and 14 min (2,414 bands, 165 eV screening cutoff) on 16 vCPUs (Intel Xeon).", "G₀W₀@r²SCAN quasiparticle energies with their ground state (18 atoms, 4 k-points, 4,678 bands, 260 eV screening cutoff): 29 min on 60 vCPUs (Intel Xeon).", "r²SCAN+rVV10 single point with band energies (18 atoms, 3×3×3 k-mesh, bands at 3 k-points): 22 s on 4 vCPUs (Intel Xeon).", "r²SCAN single point (18 atoms, 3×3×3 k-mesh): 10 s on 4 vCPUs (AMD EPYC).", "r²SCAN single point (18 atoms, 90 k-points): 10 s on 16 vCPUs (AMD EPYC).", "r²SCAN single point with band energies (18 atoms, 3×3×3 k-mesh, bands at 66 k-points): 15 s on 16 vCPUs (AMD EPYC).", "r²SCAN single point with band energies (18 atoms, 3×3×3 k-mesh, bands at 5 k-points): 11 s on 4 vCPUs (AMD EPYC).", "r²SCAN+SOC single point with band energies (18 atoms, 3×3×3 k-mesh, with a search for the band edges over many further k-points): 41 s on 16 vCPUs (Intel Xeon).", "Together these used 34 vCPU-hours."]}}